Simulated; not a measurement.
{"material": "amorphous SiO₂/largely crystalline HfO₂ with an oxide layer of 50% Dy and 50% Zr, at 3.6×10¹⁴ cations/cm²", "family": "thinner and thicker dipole layers between amorphous silica and largely crystalline hafnia", "design": {"dopant": "Dy", "codopant": "Zr", "share": 50, "cations": 4}, "added_cations_1e14_per_cm2": {"Dy": 1.81, "Zr": 1.81}, "method": "Learned potentials made this structure. NEP89 quenched the two films, and PET-MAD relaxed them, and then, with every mass set to 25 u, melted the middle of the stack at 5000 K, held it at 3200 K for 4.5 ps, cooled it to 1400 K in 9 ps and then to 100 K, and relaxed it. r²SCAN in our DFT code at 500 eV (PAW, Γ point, dipole correction) then relaxed it for up to 12 steps, towards 0.12 eV/Å. Atoms tagged 0 stayed where the potentials put them, and those tagged 2 moved as one body. The undoped stacks' and crystalline oxides' values were calculated beforehand in our DFT code, with the same PAW files. A threshold shift is the vacuum step of a blank, which is the same stack with a layer of HfO₂, less this stack's. The learned potential is poor for open 4f shells, so it melted Y in place of Dy, and only the DFT relaxation tells the two apart. There Dy is trivalent, with its 4f electrons held in the core, so their levels are left out of the gap. The blank's layer has as many cations as this one. What HSE06 adds to the blank is taken from a blank with eight. No cell was tested for whether bonds still join the silica to the hafnia.", "check_against_measurements": {"summary": "At these doses this method failed its check, on La, Al and Y. With 4 cations their shifts from the blank were 0.165 V off (root mean square), where predicting no shift gives 0.166, and with 12 they were 0.37 V off, against 0.29. From the stack with no layer, which wasn't the check's zero, they were 0.05 and 0.20 V off. At both doses the three came out in the measured order, and differences between them were 0.04 and 0.31 V off, against 0.26 and 0.47 for predicting none. The measured values were interpolated or scaled from other doses. The other elements, and the gap, thickness and energy, are unchecked.", "properties": {}}, "limits": "There is no silicon channel, gate metal or fixed charge, and the layer was put at the interface by hand. The potentials have no explicit long-range electrostatics. PET-MAD's energies favour large dipoles more than r²SCAN's do, so it probably exaggerates differences between layers. The slab's free faces can set its gap. The melt's height is fixed by an assumed volume for each oxide, which the added thickness mostly repeats.", "caution": "Some of these results are doubtful; see the notes after them.", "zero_of_the_shifts": "The blank only adds HfO₂ to HfO₂, which should shift nothing, yet its vacuum step lies 0.21 ± 0.05 V from that of the stack with no layer, for an unknown cause. So the zero of these shifts is unsure by about that much, and those from the blank were mostly more negative than the measured ones. This layer's mean shift is negative from the blank and positive from the stack with no layer, so the calculation doesn't show which way it moves a threshold.", "cells": 128, "threshold_shift_V": {"mean": -0.064, "standard_error": 0.065}, "added_thickness_angstrom": {"mean": 1.34, "standard_error": 0.022}, "slab_gap_r2SCAN_plus_HSE06_opening_eV": {"mean": 5.129, "standard_error": 0.039}, "energy_per_cation_from_crystalline_oxide_eV": {"mean": 0.069, "standard_error": 0.059}, "single_cells_shifts_V": [0.37, -2.19, -0.33, 1.17, 0.24, 0.21, -0.72, 0.75, -0.51, -0.23, -0.21, 0.6, 0.09, -2.13, -0.27, 0.76, 0.08, -0.66, 0.58, 0.18, 0.13, 0.11, -0.7, 0.69, -0.31, -0.01, -0.59, -1.28, -0.57, -0.25, -0.32, -0.64, -0.41, 0.29, 0.5, 0.77, -0.53, 1.89, -0.89, 0.5, 1.02, 0.15, -0.23, -0.26, 0.07, -0.46, 0.65, -0.41, 0.11, 0.15, -1.0, -0.06, 0.32, -0.11, -0.21, -0.53, -1.32, -0.09, 0.19, -0.02, 0.08, -0.41, 0.35, 0.57, 0.52, -1.13, 0.53, -0.16, 0.65, -0.88, 0.01, -0.03, 0.64, -0.05, -0.74, -0.13, -1.5, -0.04, 0.42, -0.62, 1.46, 1.18, 0.92, 0.64, -1.43, 0.1, -0.18, -0.16, -0.14, -0.38, 0.96, 0.31, -0.56, -0.01, -1.13, 1.43, 0.66, -0.56, -0.8, 0.47, 1.59, -1.67, 0.38, 0.51, -0.23, 0.17, 0.18, -0.64, -0.34, -0.11, -0.06, -0.36, -1.4, -0.07, -1.19, 1.51, -1.03, -0.09, 1.02, -1.42, -0.32, -0.04, -1.27, 0.27, -0.55, 0.49, 0.95, 0.59], "report": "Means over 128 cells, each ± its standard error. Learned potentials melted, quenched and relaxed them, and r²SCAN relaxed their middles further.\nThreshold shift from the blank: −0.06 ± 0.07 V. Single cells scatter by 0.74 V, with quartiles of −0.52, −0.05 and +0.43 V.\nThat is a dipole of −0.05 ± 0.05 D for each added cation, counted positive where the hafnia's side is positive.\nFrom the stack with no layer, the shift would be +0.15 ± 0.07 V. At this dose that zero came nearer the measurements, on the three elements that were compared. The two zeros give opposite signs here.\nFormal ionic charges on the same atoms, with no electronic screening, would give −0.04 ± 0.30 V from the blank.\nIn 4 of the cells, HSE06 at fixed atoms moves the shift by −0.02 ± 0.03 V. That isn't included.\nMeasured with Dy alone, in other stacks: about −0.25 V from a 1 nm cap, of which an unknown share reached the interface (Van Elshocht et al., Journal of Vacuum Science and Technology B 27, 209, 2009).\nNo measured shift was compared for Zr.\nDy: effective coordination number 5.1, with Dy–O bonds of 2.25 Å. Of its oxygens, 44% also bind Si and 67% Hf. Its depths have a standard deviation of 1.5 Å.\nZr: effective coordination number 4.9, with Zr–O bonds of 2.06 Å. Of its oxygens, 40% also bind Si and 64% Hf. Its depths have a standard deviation of 1.5 Å.\nAgainst the stack with no layer, Si–O–Si bridges change by −1.5 ± 0.2 a cell, and oxygens on just one Si by +3.0 ± 0.3. Against the blank, whose HfO₂ itself opens about two bridges, they change by +0.0 ± 0.2 and −0.1 ± 0.4.\nThickness added to the stack with no layer: +1.34 ± 0.02 Å. The melt was held 1.34 Å taller, by an assumed 37.0 Å³ for each added cation with its oxygen, so this thickness mostly repeats an input.\nGap of the whole slab: 5.13 ± 0.04 eV, against 5.13 in the blank. It is r²SCAN's mean of 4.08 eV, plus the 1.05 eV that HSE06 adds in 4 of the cells.\nIn r²SCAN the highest filled state lies 95% on O, with 28% in the two unmelted outer layers. In r²SCAN the lowest empty state lies 45% on Hf, 41% on O, 11% on Zr, with 57% in the two unmelted outer layers. A state's shares are as our DFT code divides it among the atoms, and another division would give other shares.\nEnergy to take in a cation from Dy₂O₃ (space group 206, relaxed in r²SCAN in VASP) and ZrO₂ (space group 14, relaxed in r²SCAN in VASP): +0.07 ± 0.06 eV. It includes what the fast quench leaves in the glass.\nThe learned potential is poor for open 4f shells, so it melted Y in place of Dy, and only the DFT relaxation tells the two apart. There Dy is trivalent, with its 4f electrons held in the core, so their levels are left out of the gap.\nThe blank's layer has as many cations as this one. What HSE06 adds to the blank is taken from a blank with eight. No cell was tested for whether bonds still join the silica to the hafnia.\nr²SCAN's root mean square force on the melted atoms was 0.15 eV/Å before it relaxed them. The largest force left in a cell has a median of 0.10 eV/Å, and is at most 1.59.", "notes_on_the_results": {"known_limit": "Where our DFT code holds a lanthanide's 4f shell in the core, it uses pslibrary's PAW files with an added f projector. That projector was set by agreement with VASP, so a repeat in VASP isn't wholly independent. "}, "run_times": ["melt and quench of 2 cells with the learned potential PET-MAD, 64 runs (155 atoms): 1,913 to 5,503 s each on 4 vCPUs (AMD EPYC, Intel Xeon).", "r²SCAN relaxation in our DFT code, 128 runs (155 atoms): 96 to 713 s each on 16 vCPUs (AMD EPYC, Intel Xeon).", "HSE06 single point in our DFT code, 4 runs (155 atoms): 552 to 812 s each on 16 vCPUs (AMD EPYC)."]}